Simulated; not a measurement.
{"material": "amorphous SiO₂/largely crystalline HfO₂ with an oxide layer of 50% B and 50% Zr", "family": "dipole layers between amorphous silica and largely crystalline hafnia", "design": {"dopant": "B", "codopant": "Zr", "share": 50}, "added_cations_1e14_per_cm2": {"B": 3.63, "Zr": 3.63}, "method": "Learned potentials made this structure. NEP89 quenched the two films, and PET-MAD relaxed them, and then, with every mass set to 25 u, melted the middle of the stack at 5000 K, held it at 3200 K for 4.5 ps, cooled it to 1400 K in 9 ps and then to 100 K, and relaxed it. r²SCAN at 500 eV (PAW, Γ point, dipole correction) then relaxed it for up to 12 steps, towards 0.12 eV/Å. Atoms tagged 0 stayed where the potentials put them, and those tagged 2 moved as one body. The undoped stacks' and crystalline oxides' values were calculated beforehand in the DFT code, with the same PAW files. A threshold shift is the vacuum step of a blank, which is the same stack with a layer of HfO₂, less this stack's.", "check_against_measurements": "This method missed its check: for six elements, differences between mean shifts were 0.32 V off, where 0.25 was allowed and predicting no change gives 0.44. That supports a large change's direction, and not its size. The other quantities are unchecked. No measured shift was compared for B. No measured shift was compared for Zr.", "limits": "There is no silicon channel, gate metal or fixed charge, and the layer was put at the interface by hand. The potentials have no explicit long-range electrostatics. PET-MAD's energies favour large dipoles more than r²SCAN's do, so it probably exaggerates differences between layers. The slab's free faces can set its gap. The melt's height is fixed by an assumed volume for each oxide, which the added thickness mostly repeats.", "note": "This is one small glass. Its step scatters from glass to glass by 0.6 to 1.2 V, depending on the layer, so only the mean of many is a prediction. A state's shares are as the DFT code divides it among the atoms, and another division would give other shares.", "zero_of_the_shifts": "The blank only adds HfO₂ to HfO₂, which should shift nothing, yet its vacuum step lies 0.26 ± 0.05 V from that of the stack with no layer, for an unknown cause. So the zero of these shifts is unsure by about that much, and those from the blank were mostly more negative than the measured ones. This layer's mean shift is negative from the blank and positive from the stack with no layer, so the calculation doesn't show which way it moves a threshold.", "threshold_shift_of_all_cells_V": {"mean": -0.126, "standard_error": 0.064, "cells": 127, "mean_from_the_stack_with_no_layer": 0.138}, "r2SCAN": {"vacuum_step_hafnia_less_silica_eV": -1.434, "slab_gap_eV": 3.97, "highest_filled_state_shares": {"Si": 0.0, "O": 0.94, "Hf": 0.04, "Zr": 0.01, "B": 0.01}, "lowest_empty_state_shares": {"Si": 0.0, "O": 0.38, "Hf": 0.31, "Zr": 0.3, "B": 0.01}, "threshold_shift_V": -0.345, "largest_force_left_eV_per_angstrom": 0.111, "dopants": {"B": {"effective_coordination_number": 2.98, "oxygen_bond_angstrom": 1.372, "share_of_its_oxygens_on_Si": 0.18, "share_of_its_oxygens_on_Hf": 0.55}, "Zr": {"effective_coordination_number": 5.28, "oxygen_bond_angstrom": 2.077, "share_of_its_oxygens_on_Si": 0.24, "share_of_its_oxygens_on_Hf": 0.59}}, "Si_O_Si_bridges": 44, "oxygens_on_one_Si": 8, "O_O_bonds": 0}, "structure_from_the_learned_potentials": {"cell_angstrom": [10.5, 10.5, 29.0], "elements": "Si O O Si O O O O O O O O O O Si O O O O Si O Si O Si O O O Si O O Si O Si Si O O O O O Si O O Si Si Si Si Si O O O O O O Si Si O O O Si Si Si Si O O O O O O Si Si O O O O O Hf O O Hf Hf O O O Hf Hf O Hf O Hf O O Hf O O O O O O O O O O Hf Hf O Hf O Hf Hf Hf O O Hf O O O O O O O O Hf O O O O O O Hf O O Hf O Hf Hf O Hf O Hf Hf Hf O O O O O O O O Zr O Zr O B O Zr B O Zr O B B O O O O", "tags": "0110000011001011011111110101001001100110111010111110011011000011000001101222211212122212221112222212212111211111211122111211212112221111222121221111111111111111111111", "positions_angstrom": [[5.218, 5.362, 8.015], [10.095, 7.71, 11.872], [8.919, 3.543, 9.392], [4.324, 3.213, 6.126], [1.137, 1.319, 5.942], [6.629, 0.207, 6.144], [0.399, 10.289, 8.096], [4.559, 6.758, 7.456], [2.733, 3.258, 10.197], [2.228, 1.144, 12.523], [2.836, 3.386, 5.484], [2.194, 7.564, 6.672], [1.053, 8.676, 9.992], [7.838, 1.337, 8.262], [1.967, 2.199, 9.258], [9.032, 6.148, 9.948], [4.456, 1.588, 6.255], [9.007, 8.833, 9.738], [5.116, 6.769, 11.998], [8.592, 2.559, 13.371], [5.365, 5.53, 9.602], [3.909, 10.24, 9.297], [2.817, 0.88, 9.016], [6.131, 2.933, 11.626], [0.028, 6.51, 5.524], [10.43, 10.279, 11.778], [10.154, 7.907, 7.677], [8.905, 7.531, 10.736], [5.563, 3.87, 5.25], [4.366, 4.037, 7.549], [10.151, 1.263, 11.268], [4.326, 9.26, 6.304], [7.028, 4.199, 5.952], [9.706, 4.933, 9.154], [7.416, 7.569, 11.247], [3.38, 8.829, 8.668], [7.637, 2.713, 6.16], [4.0, 10.152, 10.945], [5.623, 1.576, 12.296], [1.472, 2.885, 6.221], [3.041, 5.704, 10.883], [7.328, 6.224, 13.483], [6.533, 7.316, 12.553], [0.607, 7.782, 6.354], [1.928, 4.523, 10.843], [0.201, 0.11, 6.475], [0.711, 8.871, 11.576], [5.098, 4.16, 11.789], [10.06, 2.202, 12.663], [7.558, 3.272, 12.36], [4.096, 10.227, 13.703], [1.792, 2.91, 7.812], [9.182, 0.542, 6.163], [4.646, 5.544, 11.058], [7.968, 2.252, 9.563], [9.522, 5.233, 7.573], [6.496, 2.706, 10.057], [0.612, 1.825, 10.111], [10.381, 8.952, 8.909], [7.81, 1.194, 6.66], [5.103, 0.162, 6.696], [3.623, 8.076, 7.243], [0.706, 4.851, 9.801], [8.634, 1.301, 10.71], [5.194, 0.178, 8.304], [0.514, 9.245, 5.64], [6.644, 5.122, 7.247], [0.252, 3.848, 5.748], [9.777, 5.136, 5.986], [3.112, 10.301, 12.365], [1.486, 4.165, 12.352], [8.309, 4.967, 5.264], [0.425, 7.154, 19.514], [5.418, 8.473, 21.925], [5.419, 5.754, 21.741], [1.921, 7.008, 23.322], [1.92, 5.755, 21.741], [6.079, 0.168, 15.532], [0.226, 3.032, 17.313], [5.416, 1.753, 23.314], [7.029, 9.841, 20.098], [3.666, 0.46, 23.679], [3.76, 1.746, 19.604], [7.167, 9.59, 22.211], [0.168, 4.346, 22.228], [1.915, 3.228, 21.932], [5.252, 5.634, 19.593], [7.165, 2.9, 23.748], [8.915, 1.753, 23.317], [8.918, 3.231, 21.936], [1.59, 1.796, 18.239], [3.658, 8.372, 18.482], [4.6, 10.149, 17.859], [7.167, 8.155, 23.744], [1.911, 0.504, 21.727], [8.922, 5.759, 21.747], [8.915, 0.506, 21.728], [1.92, 8.475, 21.924], [8.866, 3.698, 14.486], [0.166, 2.899, 23.75], [5.416, 0.502, 21.727], [6.478, 8.751, 13.256], [3.668, 4.343, 22.221], [2.036, 0.403, 19.598], [0.238, 4.656, 20.185], [3.401, 3.185, 18.255], [3.669, 8.156, 23.743], [1.907, 5.812, 19.551], [7.406, 3.28, 18.505], [1.669, 2.73, 13.685], [9.161, 4.463, 18.008], [3.586, 4.467, 20.004], [5.419, 7.006, 23.323], [3.754, 9.757, 20.131], [3.736, 8.402, 16.22], [3.71, 7.011, 20.002], [7.165, 0.458, 23.684], [3.671, 5.711, 23.696], [1.878, 9.312, 18.407], [8.776, 7.352, 18.328], [0.199, 9.198, 16.318], [3.669, 9.591, 22.207], [7.144, 2.085, 20.141], [1.687, 4.268, 18.106], [7.169, 5.712, 23.701], [7.25, 4.957, 19.916], [8.919, 8.477, 21.933], [10.499, 10.127, 19.919], [8.579, 0.592, 19.645], [5.418, 3.227, 21.929], [0.176, 5.712, 23.704], [1.915, 1.753, 23.315], [9.193, 2.025, 18.375], [5.48, 0.603, 19.537], [9.196, 5.846, 19.506], [5.422, 3.944, 18.365], [0.17, 9.593, 22.209], [0.163, 0.458, 23.684], [8.921, 7.01, 23.329], [10.241, 8.685, 18.199], [7.168, 4.345, 22.226], [7.703, 2.907, 16.367], [3.666, 2.9, 23.744], [0.173, 8.156, 23.743], [6.698, 1.268, 17.96], [3.728, 4.356, 16.262], [3.54, 2.924, 14.33], [8.656, 9.994, 17.886], [5.274, 6.832, 17.94], [7.973, 0.793, 16.446], [2.612, 6.659, 17.75], [3.877, 10.387, 15.905], [2.098, 8.989, 12.39], [3.754, 3.123, 15.637], [0.916, 3.238, 15.459], [4.143, 6.391, 16.342], [7.942, 3.914, 15.467], [7.982, 1.199, 14.052], [6.184, 0.136, 13.55], [7.188, 5.032, 15.578], [6.678, 5.901, 14.635], [0.581, 10.478, 16.0], [5.463, 6.437, 14.862], [1.886, 0.274, 15.63], [3.928, 2.063, 16.529], [10.108, 1.001, 16.096]]}, "structure_after_r2SCAN": {"cell_angstrom": [10.5, 10.5, 29.0], "elements": "Si O O Si O O O O O O O O O O Si O O O O Si O Si O Si O O O Si O O Si O Si Si O O O O O Si O O Si Si Si Si Si O O O O O O Si Si O O O Si Si Si Si O O O O O O Si Si O O O O O Hf O O Hf Hf O O O Hf Hf O Hf O Hf O O Hf O O O O O O O O O O Hf Hf O Hf O Hf Hf Hf O O Hf O O O O O O O O Hf O O O O O O Hf O O Hf O Hf Hf O Hf O Hf Hf Hf O O O O O O O O Zr O Zr O B O Zr B O Zr O B B O O O O", "tags": "0110000011001011011111110101001001100110111010111110011011000011000001101222211212122212221112222212212111211111211122111211212112221111222121221111111111111111111111", "positions_angstrom": [[5.218, 5.362, 8.015], [10.013, 7.754, 11.881], [8.903, 3.559, 9.379], [4.324, 3.213, 6.126], [1.137, 1.319, 5.942], [6.629, 0.207, 6.144], [0.399, 10.289, 8.096], [4.559, 6.758, 7.456], [2.728, 3.252, 10.191], [2.159, 1.19, 12.378], [2.836, 3.386, 5.484], [2.194, 7.564, 6.672], [1.025, 8.688, 10.018], [7.838, 1.337, 8.262], [1.945, 2.196, 9.261], [9.046, 6.162, 9.943], [4.456, 1.588, 6.255], [8.99, 8.854, 9.71], [4.998, 6.945, 11.877], [8.517, 2.679, 13.33], [5.343, 5.566, 9.592], [3.898, 10.247, 9.279], [2.788, 0.872, 9.011], [6.097, 3.071, 11.551], [0.028, 6.51, 5.524], [10.351, 10.318, 11.774], [10.154, 7.907, 7.677], [8.867, 7.551, 10.704], [5.563, 3.87, 5.25], [4.366, 4.037, 7.549], [10.096, 1.307, 11.261], [4.326, 9.26, 6.304], [7.028, 4.199, 5.952], [9.702, 4.939, 9.151], [7.353, 7.566, 11.138], [3.38, 8.829, 8.668], [7.637, 2.713, 6.16], [3.978, 10.15, 10.926], [5.534, 1.725, 12.197], [1.472, 2.885, 6.221], [2.981, 5.724, 10.857], [7.141, 6.387, 13.431], [6.429, 7.458, 12.426], [0.607, 7.782, 6.354], [1.906, 4.506, 10.835], [0.201, 0.11, 6.475], [0.634, 8.908, 11.589], [5.097, 4.308, 11.793], [9.986, 2.252, 12.665], [7.534, 3.383, 12.271], [4.006, 10.326, 13.616], [1.792, 2.91, 7.812], [9.182, 0.542, 6.163], [4.584, 5.642, 11.02], [7.934, 2.287, 9.542], [9.522, 5.233, 7.573], [6.463, 2.804, 9.987], [0.566, 1.844, 10.093], [10.381, 8.952, 8.909], [7.81, 1.194, 6.66], [5.103, 0.162, 6.696], [3.623, 8.076, 7.243], [0.699, 4.833, 9.779], [8.573, 1.349, 10.715], [5.194, 0.178, 8.304], [0.514, 9.245, 5.64], [6.644, 5.122, 7.247], [0.252, 3.848, 5.748], [9.777, 5.136, 5.986], [3.024, 10.343, 12.286], [1.448, 4.139, 12.331], [8.309, 4.967, 5.264], [0.177, 7.409, 19.372], [5.158, 8.707, 21.753], [5.16, 5.988, 21.568], [1.662, 7.242, 23.15], [1.661, 5.988, 21.568], [5.887, 0.347, 15.404], [-0.004, 3.256, 17.15], [5.156, 1.987, 23.142], [6.782, 10.048, 19.929], [3.406, 0.694, 23.506], [3.515, 1.95, 19.455], [6.907, 9.824, 22.038], [-0.091, 4.579, 22.056], [1.656, 3.462, 21.76], [5.001, 5.846, 19.411], [6.905, 3.134, 23.576], [8.655, 1.987, 23.144], [8.658, 3.465, 21.763], [1.355, 2.027, 18.089], [3.417, 8.588, 18.313], [4.411, 10.335, 17.702], [6.907, 8.388, 23.572], [1.652, 0.738, 21.555], [8.662, 5.993, 21.574], [8.655, 0.74, 21.555], [1.66, 8.709, 21.752], [8.711, 3.841, 14.448], [-0.094, 3.133, 23.577], [5.156, 0.736, 21.554], [6.431, 8.919, 13.073], [3.408, 4.577, 22.048], [1.791, 0.628, 19.436], [-0.03, 4.89, 20.003], [3.14, 3.406, 18.133], [3.41, 8.39, 23.571], [1.64, 6.05, 19.386], [7.162, 3.488, 18.354], [1.584, 2.691, 13.683], [8.91, 4.665, 17.826], [3.324, 4.699, 19.837], [5.159, 7.24, 23.151], [3.503, 9.974, 19.956], [3.459, 8.657, 16.053], [3.462, 7.231, 19.827], [6.905, 0.692, 23.511], [3.412, 5.945, 23.523], [1.661, 9.563, 18.214], [8.638, 7.523, 18.001], [0.073, 9.518, 16.104], [3.409, 9.825, 22.034], [6.9, 2.307, 19.99], [1.438, 4.506, 17.95], [6.909, 5.945, 23.528], [7.009, 5.213, 19.723], [8.659, 8.711, 21.76], [10.263, 10.34, 19.741], [8.338, 0.798, 19.472], [5.159, 3.461, 21.757], [-0.084, 5.946, 23.532], [1.655, 1.987, 23.143], [8.961, 2.232, 18.223], [5.241, 0.82, 19.383], [8.951, 6.079, 19.293], [5.18, 4.124, 18.251], [-0.09, 9.827, 22.036], [-0.096, 0.692, 23.512], [8.661, 7.244, 23.157], [10.062, 8.906, 17.965], [6.908, 4.579, 22.054], [7.409, 3.066, 16.235], [3.406, 3.134, 23.572], [-0.087, 8.39, 23.57], [6.514, 1.425, 17.842], [3.53, 4.53, 16.132], [3.466, 2.982, 14.261], [8.471, 10.181, 17.713], [4.95, 6.99, 17.725], [7.768, 0.975, 16.307], [2.303, 6.918, 17.578], [3.722, 10.621, 15.765], [2.025, 9.027, 12.399], [3.625, 3.278, 15.561], [0.824, 3.449, 15.357], [3.784, 6.613, 16.132], [7.724, 4.081, 15.369], [7.848, 1.338, 13.993], [6.063, 0.28, 13.422], [6.985, 5.203, 15.494], [6.464, 6.076, 14.568], [0.406, 10.804, 15.77], [5.242, 6.599, 14.792], [1.672, 0.665, 15.277], [3.774, 2.242, 16.487], [9.916, 1.298, 15.955]]}, "run_times": ["melt and quench of 2 cells with the learned potential PET-MAD, 64 runs (166 atoms): 2,030 to 6,661 s each on 4 vCPUs (AMD EPYC, Intel Xeon).", "r²SCAN relaxation, 127 runs (166 atoms): 93 to 760 s each on 16 vCPUs (AMD EPYC, Intel Xeon).", "HSE06 single point, 4 runs (166 atoms): 392 to 608 s each on 16 vCPUs (AMD EPYC)."]}